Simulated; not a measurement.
{"formula": "W2CoRh5", "space_group": "Amm2", "property": "magnetocrystalline anisotropy and orbital moments", "method": {"name": "r²SCAN with spin–orbit coupling, in the projected form, by second variation, summed by tetrahedra", "program": "dft", "known_error": "On 20 ferromagnetic metals in our tests, given their measured structures and orders, it had the measured easy direction for 16 and the anisotropy constant within a factor of two for 10, but another order can reverse its sign. r²SCAN has no unique form for spins that can tilt. On 60 random magnets with small cells, in the DFT code but with smearing, older PAW data and coarser k-meshes, the spin–orbit part in its multicollinear form, which we trust less, differed from the projected form's by a median of 21%, and had the other sign for 6. In the projected form, second variation came within 10% of self-consistent runs for 56 of the 58 of those that had both."}, "notes": ["With so heavy an element, second variation can be a third off a self-consistent result.", "The anisotropy is for 0 K, and includes the dipolar energy. We haven't tested the orbital moments against measurements.", "An element's sites are numbered as they come in the structure.", "The remaining notes are on the crystal's structure and ground state.", "r²SCAN puts the magnetic metals Cr, Fe and Co too low in energy beside many of their compounds, so one that has been made can seem unstable, most of all where that element is among its competing phases.", "r²SCAN can give a metal moments that are too large, or that the real one lacks, and can choose the wrong order."], "values": {"anisotropy_constant_MJ_per_m3": 0.4, "anisotropy_energy_meV_per_magnetic_atom": 0.27, "easy_axis": "b", "hard_axis": "a", "direction_is_clear_of_the_k_point_error": true, "spin_magnetisation_T": 0.18, "orbital_moments_μB": {"spins along b": {"W1": 0.005, "W2": 0.013, "Co": 0.079, "Rh1": 0.0, "Rh3": 0.003}, "spins along c": {"W1": 0.002, "W2": 0.002, "Co": 0.082, "Rh1": -0.002, "Rh3": 0.005}}}, "structure": {"cell": {"a": 4.322, "b": 5.424, "c": 9.377}, "sites": [["W", "2a", 0, 0, 0], ["W", "2b", 0.5, 0, 0.3376], ["Co", "2a", 0, 0, 0.5007], ["Rh", "2b", 0.5, 0, 0.8317], ["Rh", "4d", 0, 0.25, 0.2524], ["Rh", "4e", 0.5, 0.247, 0.5797]], "relaxed_in": "r²SCAN", "starting_structure": "a calculated one from the Open Quantum Materials Database"}, "ground_state": {"method": "r²SCAN", "program": "dft", "energy_above_hull_meV_per_atom": 23, "magnetic_order": "ferromagnetic"}, "notes_on_the_results": {"notes": ["Spin–orbit coupling is added to the collinear state by second variation. In r²SCAN the spin moments within atomic spheres are W1 −0.14, W2 −0.14, Co 1.67, Rh1 0.06, Rh2 0.12, Rh3 0.15 μB.", "The easiest direction is b. Spins along c cost 0.274 meV per magnetic atom more, and along a, the hardest, 0.597. The barrier between the first two is K = 0.400 MJ/m³, to within about 0.047 from the k-points and how they are summed.", "In meV per magnetic atom, the energy along c less that along b is made of +0.264 from spin–orbit coupling in second variation with smearing, +0.014 from removing the smearing and −0.004 from the dipolar fields between the atoms (without a sample's shape). Half the change in each element's spin–orbit energy is W +0.217, Co −0.053, Rh +0.111. That splits what two elements cause together equally between them, and would add up to the first part if second order were exact.", "Orbital moments are means over a site's atoms, projected on orthogonalised (Löwdin) atomic orbitals, in second variation, and positive where parallel to the atom's spin.", "The anisotropy field 2|K|/M would be 5.4 T and the hardness 3.84, but no field, magnetic hardness or energy product is given as a value where μ₀M is under 0.2 T.", "The dipolar part is summed over the spin density of the run without spin–orbit coupling. It leaves out each atom's field on itself, taking an atom to be all the points that lie nearest to it.", "In its projected form, r²SCAN sees the spin density only along the direction that is being tested, so a tilt of the spins away from that direction has no exchange field.", "The finest k-mesh has 11,907 points. The directions' energies are summed on it by tetrahedra, which have no smearing but converge more slowly with the k-mesh. The density, the spin and orbital moments and the elements' shares have a Gaussian smearing of 0.1 eV. The PAW data and the cutoff, of 561 eV, are the defaults of the DFT code."]}, "run_times": {"this_property": ["r²SCAN single point (8 atoms, 441 k-points, spin-polarised): 50 s on 4 vCPUs (Intel Xeon).", "NumPy and SciPy, dipolar sum over the spin density: 5 s on 4 vCPUs (Intel Xeon).", "r²SCAN single point with force-theorem magnetic anisotropy, continued from the converged state, 2 runs (8 atoms, 441 k-points, spin-polarised): 6.4 min (3,528-point k-mesh for the non-self-consistent bands) and 18 min (11,907-point k-mesh for the non-self-consistent bands) on 4 vCPUs (Intel Xeon).", "Together these used 1.7 vCPU-hours."]}}